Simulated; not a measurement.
{"material": "amorphous SiO₂/largely crystalline HfO₂ with an oxide layer of 75% Ge and 25% Mg", "family": "dipole layers between amorphous silica and largely crystalline hafnia", "design": {"dopant": "Mg", "codopant": "Ge", "share": 75}, "added_cations_1e14_per_cm2": {"Ge": 5.44, "Mg": 1.81}, "method": "Learned potentials made this structure. NEP89 quenched the two films, and PET-MAD relaxed them, and then, with every mass set to 25 u, melted the middle of the stack at 5000 K, held it at 3200 K for 4.5 ps, cooled it to 1400 K in 9 ps and then to 100 K, and relaxed it. r²SCAN at 500 eV (PAW, Γ point, dipole correction) then relaxed it for up to 12 steps, towards 0.12 eV/Å. Atoms tagged 0 stayed where the potentials put them, and those tagged 2 moved as one body. The undoped stacks' and crystalline oxides' values were calculated beforehand in the DFT code, with the same PAW files. A threshold shift is the vacuum step of a blank, which is the same stack with a layer of HfO₂, less this stack's.", "check_against_measurements": "This method missed its check: for six elements, differences between mean shifts were 0.32 V off, where 0.25 was allowed and predicting no change gives 0.44. That supports a large change's direction, and not its size. The other quantities are unchecked. No measured shift was compared for Ge.", "limits": "There is no silicon channel, gate metal or fixed charge, and the layer was put at the interface by hand. The potentials have no explicit long-range electrostatics. PET-MAD's energies favour large dipoles more than r²SCAN's do, so it probably exaggerates differences between layers. The slab's free faces can set its gap. The melt's height is fixed by an assumed volume for each oxide, which the added thickness mostly repeats.", "note": "This is one small glass. Its step scatters from glass to glass by 0.6 to 1.2 V, depending on the layer, so only the mean of many is a prediction. A state's shares are as the DFT code divides it among the atoms, and another division would give other shares.", "zero_of_the_shifts": "The blank only adds HfO₂ to HfO₂, which should shift nothing, yet its vacuum step lies 0.26 ± 0.05 V from that of the stack with no layer, for an unknown cause. So the zero of these shifts is unsure by about that much, and those from the blank were mostly more negative than the measured ones. This layer's mean shift is negative from the blank and positive from the stack with no layer, so the calculation doesn't show which way it moves a threshold.", "threshold_shift_of_all_cells_V": {"mean": -0.193, "standard_error": 0.07, "cells": 127, "mean_from_the_stack_with_no_layer": 0.063}, "r2SCAN": {"vacuum_step_hafnia_less_silica_eV": -0.673, "slab_gap_eV": 3.489, "highest_filled_state_shares": {"O": 0.95, "Si": 0.0, "Hf": 0.05, "Ge": 0.0, "Mg": 0.0}, "lowest_empty_state_shares": {"O": 0.59, "Si": 0.07, "Hf": 0.03, "Ge": 0.29, "Mg": 0.02}, "threshold_shift_V": -0.898, "largest_force_left_eV_per_angstrom": 0.063, "dopants": {"Ge": {"effective_coordination_number": 3.93, "oxygen_bond_angstrom": 1.761, "share_of_its_oxygens_on_Si": 0.62, "share_of_its_oxygens_on_Hf": 0.29}, "Mg": {"effective_coordination_number": 4.39, "oxygen_bond_angstrom": 2.033, "share_of_its_oxygens_on_Si": 0.5, "share_of_its_oxygens_on_Hf": 0.5}}, "Si_O_Si_bridges": 38, "oxygens_on_one_Si": 20, "O_O_bonds": 0}, "structure_from_the_learned_potentials": {"cell_angstrom": [10.5, 10.5, 29.0], "elements": "O Si Si O O Si Si O O Si O O O O O O Si Si O O O O O Si O O O O O Si O O Si Si Si O O O O O Si O Si O O Si O Si O O O O O O Si Si Si O Si O Si O O O O O Si Si Si O O O O O O O Hf O O Hf Hf O Hf O Hf O O Hf O O O Hf O O Hf O Hf O O Hf O O O O Hf O O O Hf Hf O O O Hf O Hf O Hf O O O Hf O Hf O Hf O O O Hf O O Hf O O Hf O Hf O O O Hf O O O O O Ge O O O Mg Ge Mg Ge O O Ge Ge O O O O Ge O O", "tags": "0111011010010010000011001111000001011000110100110100011000110100110110001221211212112121121222211112112222122112222121112112211212111221221121221111111111111111111111", "positions_angstrom": [[3.617, 1.126, 7.463], [9.085, 1.198, 11.53], [8.831, 10.14, 14.168], [7.958, 0.887, 10.37], [2.63, 7.328, 5.636], [9.01, 7.644, 15.694], [2.644, 3.442, 11.229], [6.095, 4.151, 5.873], [5.027, 6.202, 13.969], [1.507, 3.139, 6.259], [9.418, 0.23, 6.09], [9.055, 7.73, 10.908], [2.141, 4.634, 6.02], [0.182, 6.115, 6.082], [6.077, 2.855, 10.224], [10.441, 2.784, 5.926], [6.279, 2.517, 6.063], [1.749, 6.162, 6.412], [7.219, 9.412, 6.941], [8.988, 1.961, 8.013], [1.642, 3.005, 12.419], [9.258, 10.43, 12.59], [2.459, 2.173, 5.362], [8.832, 9.543, 7.042], [6.677, 4.432, 12.222], [1.9, 7.838, 10.235], [6.965, 6.384, 9.977], [5.056, 6.42, 16.76], [9.32, 8.074, 6.646], [2.61, 7.685, 8.731], [4.846, 8.746, 6.403], [6.202, 2.205, 7.662], [6.778, 5.261, 6.863], [4.625, 7.316, 12.925], [9.443, 6.507, 7.018], [10.285, 1.206, 10.388], [5.969, 2.002, 12.734], [1.699, 2.822, 7.854], [9.465, 6.393, 8.649], [7.808, 2.2, 5.611], [6.365, 7.318, 16.653], [5.096, 7.268, 11.383], [3.26, 8.761, 6.179], [9.074, 5.072, 10.945], [5.09, 1.649, 5.346], [9.194, 1.832, 6.388], [2.69, 2.223, 10.105], [1.714, 2.775, 14.04], [9.324, 9.931, 8.541], [6.822, 7.823, 18.136], [3.969, 6.852, 9.045], [2.619, 8.9, 7.657], [6.53, 4.688, 8.363], [2.835, 3.71, 14.678], [5.689, 3.232, 11.748], [3.077, 2.262, 8.49], [6.088, 8.315, 7.309], [6.265, 6.781, 6.819], [8.616, 6.451, 10.098], [2.145, 4.965, 10.775], [3.602, 1.123, 5.832], [4.146, 3.701, 11.794], [8.343, 5.433, 6.519], [1.749, 6.509, 8.019], [7.292, 0.086, 14.391], [9.435, 9.778, 19.358], [5.746, 3.326, 8.74], [9.147, 0.883, 9.217], [5.501, 7.113, 9.844], [5.972, 8.356, 8.942], [3.092, 10.142, 5.329], [4.138, 3.494, 8.59], [9.984, 0.264, 15.102], [0.266, 7.943, 21.648], [0.315, 9.694, 23.602], [6.326, 9.688, 19.954], [1.681, 9.693, 22.127], [6.606, 6.108, 20.114], [7.01, 0.98, 17.99], [6.93, 2.686, 22.146], [10.487, 7.936, 19.483], [5.518, 0.941, 21.657], [6.268, 2.096, 14.669], [4.217, 2.837, 19.678], [9.521, 4.437, 23.238], [3.696, 4.356, 17.481], [8.374, 9.69, 23.668], [10.476, 4.563, 19.497], [2.186, 9.702, 16.157], [8.041, 4.436, 21.859], [5.563, 3.726, 15.258], [6.93, 6.187, 22.145], [3.116, 9.691, 23.662], [8.375, 6.19, 23.668], [1.68, 2.692, 22.125], [3.843, 8.348, 18.55], [5.455, 7.739, 19.597], [4.917, 0.722, 15.162], [8.782, 4.757, 13.978], [6.933, 9.688, 22.141], [4.128, 6.04, 19.563], [1.47, 9.769, 19.953], [5.56, 2.686, 23.618], [5.514, 4.436, 21.659], [1.68, 6.193, 22.127], [2.796, 7.943, 21.843], [9.356, 4.137, 17.025], [8.044, 7.938, 21.854], [9.52, 7.939, 23.237], [5.466, 4.473, 19.483], [6.597, 4.215, 17.906], [5.515, 7.932, 21.659], [8.374, 2.686, 23.671], [9.522, 0.94, 23.236], [5.56, 6.185, 23.618], [2.496, 9.75, 18.099], [0.264, 4.442, 21.646], [5.569, 1.076, 19.479], [9.442, 2.683, 19.255], [8.057, 2.468, 15.671], [0.317, 2.692, 23.603], [2.695, 2.731, 18.399], [6.754, 2.699, 19.998], [4.263, 4.44, 23.24], [5.559, 9.689, 23.609], [2.649, 6.221, 18.241], [9.476, 6.246, 19.323], [2.798, 0.94, 21.841], [9.099, 8.692, 16.877], [4.263, 7.939, 23.24], [2.991, 7.172, 12.767], [5.015, 8.849, 13.376], [0.088, 0.956, 19.567], [2.794, 4.445, 21.844], [0.316, 6.19, 23.604], [7.909, 2.84, 17.86], [0.269, 0.946, 21.646], [4.264, 0.939, 23.238], [1.302, 1.13, 17.987], [3.877, 0.773, 18.35], [8.047, 0.939, 21.851], [4.154, 5.055, 15.45], [3.117, 2.692, 23.654], [3.117, 6.193, 23.659], [8.831, 8.5, 14.205], [0.296, 3.057, 14.761], [1.452, 2.685, 20.036], [5.645, 9.739, 14.704], [10.325, 6.754, 15.37], [1.984, 1.164, 14.181], [8.871, 2.542, 12.381], [9.926, 8.259, 12.444], [1.206, 10.305, 14.901], [7.831, 9.576, 18.151], [9.316, 3.744, 15.332], [2.494, 6.486, 15.52], [1.415, 4.495, 18.161], [1.938, 6.553, 11.475], [1.303, 7.113, 14.43], [7.652, 6.74, 15.837], [6.013, 8.809, 16.073], [1.331, 7.863, 18.032], [0.632, 6.597, 12.732], [8.413, 4.269, 12.333], [1.46, 6.226, 20.003], [1.049, 8.844, 13.862]]}, "structure_after_r2SCAN": {"cell_angstrom": [10.5, 10.5, 29.0], "elements": "O Si Si O O Si Si O O Si O O O O O O Si Si O O O O O Si O O O O O Si O O Si Si Si O O O O O Si O Si O O Si O Si O O O O O O Si Si Si O Si O Si O O O O O Si Si Si O O O O O O O Hf O O Hf Hf O Hf O Hf O O Hf O O O Hf O O Hf O Hf O O Hf O O O O Hf O O O Hf Hf O O O Hf O Hf O Hf O O O Hf O Hf O Hf O O O Hf O O Hf O O Hf O Hf O O O Hf O O O O O Ge O O O Mg Ge Mg Ge O O Ge Ge O O O O Ge O O", "tags": "0111011010010010000011001111000001011000110100110100011000110100110110001221211212112121121222211112112222122112222121112112211212111221221121221111111111111111111111", "positions_angstrom": [[3.617, 1.126, 7.463], [9.065, 1.211, 11.497], [8.783, 10.141, 14.078], [7.939, 0.893, 10.341], [2.63, 7.328, 5.636], [9.036, 7.622, 15.604], [2.647, 3.497, 11.162], [6.095, 4.151, 5.873], [5.062, 6.37, 13.936], [1.507, 3.139, 6.259], [9.418, 0.23, 6.09], [8.995, 7.728, 10.874], [2.141, 4.634, 6.02], [0.182, 6.115, 6.082], [6.082, 2.858, 10.217], [10.441, 2.784, 5.926], [6.279, 2.517, 6.063], [1.749, 6.162, 6.412], [7.219, 9.412, 6.941], [8.988, 1.961, 8.013], [1.59, 3.221, 12.348], [9.248, 10.421, 12.514], [2.459, 2.173, 5.362], [8.832, 9.543, 7.042], [6.672, 4.429, 12.21], [1.887, 7.867, 10.212], [6.932, 6.365, 9.973], [5.067, 6.462, 16.639], [9.32, 8.074, 6.646], [2.61, 7.685, 8.731], [4.846, 8.746, 6.403], [6.202, 2.205, 7.662], [6.778, 5.261, 6.863], [4.56, 7.401, 12.862], [9.443, 6.507, 7.018], [10.272, 1.224, 10.368], [5.951, 1.974, 12.68], [1.699, 2.822, 7.854], [9.465, 6.393, 8.649], [7.808, 2.2, 5.611], [6.387, 7.323, 16.43], [5.055, 7.301, 11.345], [3.26, 8.761, 6.179], [9.056, 5.05, 10.87], [5.09, 1.649, 5.346], [9.194, 1.832, 6.388], [2.688, 2.224, 10.1], [1.679, 2.838, 13.933], [9.324, 9.931, 8.541], [6.762, 7.987, 17.861], [3.969, 6.852, 9.045], [2.619, 8.9, 7.657], [6.53, 4.688, 8.363], [2.836, 3.674, 14.642], [5.68, 3.235, 11.734], [3.077, 2.262, 8.49], [6.088, 8.315, 7.309], [6.265, 6.781, 6.819], [8.585, 6.44, 10.071], [2.201, 5.003, 10.618], [3.602, 1.123, 5.832], [4.14, 3.729, 11.763], [8.343, 5.433, 6.519], [1.749, 6.509, 8.019], [7.251, 0.112, 14.242], [9.21, 9.996, 19.022], [5.746, 3.326, 8.74], [9.138, 0.882, 9.206], [5.487, 7.115, 9.828], [5.972, 8.356, 8.942], [3.092, 10.142, 5.329], [4.138, 3.494, 8.59], [9.953, 0.25, 15.002], [0.03, 8.096, 21.213], [0.079, 9.848, 23.168], [6.134, 9.846, 19.538], [1.445, 9.846, 21.693], [6.375, 6.222, 19.674], [6.785, 1.124, 17.544], [6.694, 2.839, 21.712], [10.208, 8.097, 18.966], [5.282, 1.094, 21.223], [6.264, 2.108, 14.612], [4.034, 2.93, 19.334], [9.285, 4.59, 22.804], [3.723, 4.441, 17.268], [8.137, 9.844, 23.234], [10.315, 4.714, 18.991], [2.248, 9.75, 15.777], [7.805, 4.589, 21.425], [5.58, 3.81, 14.952], [6.693, 6.34, 21.711], [2.88, 9.844, 23.228], [8.139, 6.343, 23.233], [1.444, 2.845, 21.691], [3.7, 8.485, 18.105], [5.266, 7.858, 19.193], [4.862, 0.764, 15.068], [8.864, 4.839, 13.865], [6.697, 9.841, 21.707], [3.89, 6.22, 19.228], [1.273, 9.922, 19.535], [5.323, 2.839, 23.184], [5.278, 4.589, 21.225], [1.443, 6.346, 21.693], [2.56, 8.096, 21.409], [9.29, 4.278, 16.921], [7.808, 8.091, 21.42], [9.284, 8.092, 22.803], [5.204, 4.631, 19.018], [6.484, 4.355, 17.531], [5.279, 8.085, 21.225], [8.138, 2.839, 23.237], [9.286, 1.093, 22.802], [5.324, 6.338, 23.184], [2.347, 9.877, 17.74], [0.028, 4.595, 21.212], [5.356, 1.213, 19.086], [9.269, 2.797, 19.012], [8.08, 2.556, 15.506], [0.081, 2.845, 23.169], [2.542, 2.834, 18.021], [6.564, 2.83, 19.558], [4.027, 4.593, 22.806], [5.323, 9.842, 23.174], [2.45, 6.419, 17.872], [9.27, 6.376, 18.882], [2.562, 1.094, 21.407], [9.134, 8.614, 16.854], [4.027, 8.092, 22.806], [2.936, 7.102, 12.724], [4.777, 8.994, 13.205], [-0.072, 1.097, 19.159], [2.558, 4.598, 21.41], [0.08, 6.343, 23.17], [7.734, 2.952, 17.679], [0.033, 1.099, 21.212], [4.028, 1.092, 22.804], [1.147, 1.243, 17.546], [3.705, 0.903, 17.968], [7.81, 1.092, 21.417], [4.175, 5.09, 15.32], [2.881, 2.845, 23.22], [2.881, 6.346, 23.225], [8.802, 8.508, 14.152], [0.302, 3.094, 14.737], [1.279, 2.826, 19.592], [5.551, 9.807, 14.504], [10.367, 6.78, 15.238], [1.866, 1.211, 13.851], [8.853, 2.549, 12.354], [9.909, 8.267, 12.37], [1.158, 10.349, 14.628], [7.626, 9.752, 17.877], [9.328, 3.831, 15.24], [2.488, 6.521, 15.408], [1.343, 4.638, 17.713], [1.899, 6.535, 11.386], [1.32, 7.14, 14.268], [7.708, 6.689, 15.725], [6.088, 8.744, 15.69], [1.185, 8.043, 17.628], [0.593, 6.554, 12.62], [8.407, 4.279, 12.276], [1.21, 6.378, 19.55], [0.997, 8.848, 13.634]]}, "run_times": ["melt and quench of 2 cells with the learned potential PET-MAD, 64 runs (166 atoms): 1,960 to 6,501 s each on 4 vCPUs (AMD EPYC, Intel Xeon).", "r²SCAN relaxation, 128 runs (166 atoms): 92 to 930 s each on 16 vCPUs (AMD EPYC, Intel Xeon).", "HSE06 single point, 4 runs (166 atoms): 463 to 975 s each on 16 vCPUs (AMD EPYC, Intel Xeon)."]}